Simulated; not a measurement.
{"reaction": "Te(tBu)2 + HF → Te(tBu)F + isobutane", "what": "Exchange of tBu in bis(tert-butyl)tellurium with HF, in the gas", "ligands": {"tBu": "tert-butyl"}, "about": "Each species is calculated as one uncharged molecule in vacuum, in its lowest form found, whatever its form in a real solid, liquid or vapour. Molecules are chosen to fill series, and some have never been made.", "series": ["Exchange of X in TeX2 with HF, in the gas", "Exchange of tBu in Te(tBu)2 with a co-reactant, in the gas"], "method": {"program": "The DFT code, in Gaussian basis sets, with all electrons and scalar relativity (X2C).", "structures": "Shapes, conformers and spins were searched with the learned potential OrbMol-v2. The lowest few of each spin were then relaxed in PBE0-D3(BJ), which also gave the harmonic vibrations. That used x2c-TZVPPall on C and H, and the energies' basis on other atoms.", "energies": "Single points on those structures, each with a search for lower electronic states, in x2c-TZVPPall (quadruple zeta from K on) with added diffuse functions, and with no counterpoise correction. Open shells are unrestricted, and so is a singlet where that lowers it. Each species has the spin that is lowest in ωB97M-V, which is the main method. ωB97M(2) is a double hybrid.", "CCSD(T)": "On restricted Hartree–Fock orbitals, in x2c-TZVPPall, plus MP2's change on going to x2c-QZVPPall with added diffuse functions. Hf to Hg instead have cc-pwCVTZ-PP and cc-pwCVQZ-PP, with core potentials. The valence is correlated, with any shells just under it, and the rest is frozen. It isn't extrapolated to a complete basis.", "thermal_terms": "An ideal gas at 1 bar, of rigid rotors with PBE0-D3(BJ)'s unscaled harmonic vibrations. The entropy of modes under about 100 cm⁻¹ is damped by Grimme's formula. Only one conformer counts, so entropies and free energies of floppy molecules are rough. All the methods share these terms, and the spin–orbit shift.", "charges_and_bond_orders": "Intrinsic charges and spin populations come from the DFT code's own form of intrinsic atomic orbitals, and bond orders are Wiberg–Mayer indices in similar orbitals.", "spin_orbit_coupling": "Its shift is that of self-consistent two-component PBE0, in a triple-zeta basis with spin–orbit core potentials on heavy atoms. A light degenerate radical has its first-order lowering instead, and a free F, Cl or Br atom has its hydride's shift plus that lowering (an atom's from the DFT code's built-in PBE atom)."}, "check_against_measurements": "This reaction counts as unchecked, as the check had too few cases like it. On 30 measured exchange enthalpies (nearly all the mean, per ligand, of replacing all of a centre's halides, methyls or hydrides with HF or water), ωB97M-V is off by a mean of 5 kJ/mol (11%), and passes the marks that were set beforehand.", "check_of_the_search": "Of 139 random reactions that were searched again, with 2.5 times the effort and other random starts, 0 of 263 species and 2 of 32 saddles came out over 4 kJ/mol lower. The largest fall in a barrier was 41 kJ/mol (13%). The reaction enthalpies moved by a mean of 0.1 kJ/mol (0.04%). That leaves out 1 whose repeat hadn't ended.", "products_less_reactants": {"enthalpy_at_298_K_kJ_per_mol": {"ωB97M-V": -6.2, "PBE0-D3(BJ)": 2.7, "r²SCAN-D4": -9.3, "ωB97M(2)": 1.1, "CCSD(T)": 14.2}, "agreement": "The 5 values disagree on its sign. They span 23 kJ/mol, or 379% of ωB97M-V's.", "its_parts_kJ_per_mol": {"ωB97M-V electronic energy": -6.1, "spin–orbit shift": -2.2, "PBE0-D3(BJ) zero-point energy": 5.5, "heating to 298 K": -3.4}, "PBE0-D3(BJ)_entropy_at_298_K_J_per_mol_K": 40, "ωB97M-V_Gibbs_energy_at_1_bar_kJ_per_mol": {"298 K": -18, "500 K": -26, "700 K": -34}, "D3(BJ)_dispersion's_part_of_PBE0's_value_kJ_per_mol": 17.9}, "barrier": {"path": "One step, in the reactant's spin, in which one molecule of the co-reactant binds to the centre, and passes a hydrogen to the leaving ligand's donor atom. No other mechanism was searched, and one may be faster. Any complex of the two reactants isn't calculated here. Where a Lewis acid meets a base such as NH3 or H2O, the barrier from their complex can be higher by 100 kJ/mol or more.", "search": "It's the lowest found in 24 tries with the learned potential OrbMol-v2, refined in PBE0-D3(BJ). Only the potential's own saddle, which lies close by, was followed downhill to both sides.", "check_against_measurements": "This kind of step is unchecked, as the check had no such case. A check on 9 measured activation energies (of β-hydride elimination from alkyls of B, Al and Ga, and of the decay of SiH4, Si2H6 and GeH4) missed its marks, as only 5 gave a saddle in PBE0. With ωB97M-V added for such saddles, 9 of the same cases give one, and ωB97M-V is off by a mean of 10 kJ/mol (6.3%), and most on Si2H6, whose saddle lies under its products. Its changes between like molecules are 83% off, and too few are clear for a verdict.", "from_the_separate_reactants_to_the_saddle_without_tunnelling": {"enthalpy_at_298_K_kJ_per_mol": {"ωB97M-V": 199.8, "PBE0-D3(BJ)": 189.4, "r²SCAN-D4": 167.9, "ωB97M(2)": 206.3, "CCSD(T)": 213.0}, "agreement": "The 5 values agree on its sign. They span 45 kJ/mol, or 23% of ωB97M-V's.", "its_parts_kJ_per_mol": {"ωB97M-V electronic energy": 214.6, "spin–orbit shift": -3.8, "PBE0-D3(BJ) zero-point energy": -8.0, "heating to 298 K": -2.9}, "PBE0-D3(BJ)_entropy_at_298_K_J_per_mol_K": -129, "ωB97M-V_Gibbs_energy_at_1_bar_kJ_per_mol": {"298 K": 238, "500 K": 266, "700 K": 294}, "D3(BJ)_dispersion's_part_of_PBE0's_value_kJ_per_mol": -0.2}, "saddle_in_PBE0-D3(BJ)": {"imaginary_wavenumber_cm⁻¹": 1426, "breaking": [{"bond": "F–H", "length_Å": 1.202, "order": 0.31}, {"bond": "Te–C", "length_Å": 2.655, "order": 0.41}], "forming": [{"bond": "C–H", "length_Å": 1.383, "order": 0.38}, {"bond": "Te–F", "length_Å": 2.339, "order": 0.2}], "moving_hydrogen's_intrinsic_charge_e": 0.31, "centre's_intrinsic_charge_e": 0.45, "atoms_Å": "Te 0.000 0.000 0.000; C -3.030 -0.427 -0.326; C -2.082 0.604 0.251; C -2.086 1.880 -0.582; C -2.400 0.900 1.703; H -2.973 -1.363 0.227; H -2.812 -0.632 -1.376; H -4.059 -0.052 -0.261; H -1.844 1.690 -1.632; H -1.393 2.632 -0.192; H -3.088 2.320 -0.556; H -1.728 1.653 2.117; H -2.325 -0.001 2.310; H -3.425 1.281 1.780; C 2.050 -2.055 2.181; C 1.667 -1.940 0.712; C 2.732 -1.178 -0.046; C 1.415 -3.291 0.060; H 1.305 -2.607 2.754; H 3.007 -2.584 2.266; H 2.168 -1.070 2.635; H 3.666 -1.748 0.001; H 2.482 -1.052 -1.101; H 2.927 -0.195 0.388; H 0.647 -3.858 0.586; H 1.102 -3.173 -0.978; H 2.341 -3.880 0.071; F -0.815 -1.712 1.369; H 0.335 -1.734 1.023"}}, "rates": {"method": "Transition-state theory for this one path, with no tunnelling or recrossing, for a free precursor molecule in 100 Pa of the co-reactant. It's capped where the step or its reverse would outrun the collisions of hard spheres 5 Å across. Where the two bind by over about 90 kJ/mol, most of the precursor can be held as their complex, and reacts more slowly than this. It's the forward rate alone, in the high-pressure limit, so a small molecule at a reactor's pressure can be far slower, and a surface far faster. The rates aren't checked against measurements, and an error of 10 kJ/mol changes one 8-fold at 300 °C. The methods share their entropies, whose error can be tenfold too, and isn't in the spread.", "200 °C": {"log10_of_the_rate_per_s": {"ωB97M-V": -19.0, "PBE0-D3(BJ)": -17.8, "r²SCAN-D4": -15.4, "ωB97M(2)": -19.7, "CCSD(T)": -20.4}, "spread_across_methods_in_powers_of_ten": 5.0, "in_ωB97M-V": {"set_by": "the saddle", "ΔH_kJ_per_mol": 200, "log10_of_the_prefactor_of_exp(−ΔH/RT)_per_s": 3.1}}, "300 °C": {"log10_of_the_rate_per_s": {"ωB97M-V": -15.1, "PBE0-D3(BJ)": -14.1, "r²SCAN-D4": -12.2, "ωB97M(2)": -15.7, "CCSD(T)": -16.3}, "spread_across_methods_in_powers_of_ten": 4.1, "in_ωB97M-V": {"set_by": "the saddle", "ΔH_kJ_per_mol": 200, "log10_of_the_prefactor_of_exp(−ΔH/RT)_per_s": 3.1}}, "400 °C": {"log10_of_the_rate_per_s": {"ωB97M-V": -12.4, "PBE0-D3(BJ)": -11.6, "r²SCAN-D4": -9.9, "ωB97M(2)": -12.9, "CCSD(T)": -13.4}, "spread_across_methods_in_powers_of_ten": 3.5, "in_ωB97M-V": {"set_by": "the saddle", "ΔH_kJ_per_mol": 200, "log10_of_the_prefactor_of_exp(−ΔH/RT)_per_s": 3.2}}}, "species": [{"species": "Te(tBu)2", "name": "bis(tert-butyl)tellurium", "formula": "C8H18Te", "spin": "singlet", "starts_relaxed": {"by the learned potential": 32, "by DFT, until clearly higher": 1}, "in_PBE0-D3(BJ)": {"bonds_to_the_centre": [{"ligand": "tBu", "count": 2, "distances_Å": {"Te–C": 2.193}, "bond_order": 0.91, "relaxed_force_constant_N_per_m": 172, "ligand's_intrinsic_charge_e": -0.08}], "angles_degrees": {"C–Te–C": [105]}, "centre's_charge_e": {"intrinsic": 0.17, "Bader": 0.31}, "dipole_moment_D": 1.53, "highest_filled_level_eV": -5.56, "orbital_gap_eV": 5.3, "zero_point_energy_kJ_per_mol": 637.7, "entropy_at_298_K_J_per_mol_K": 459, "strongest_harmonic_infrared_bands_[cm⁻¹,km/mol]": [[1171, 118], [1393, 53], [3023, 251], [3099, 71], [3108, 39]], "atoms_Å": "Te 0.000 0.000 0.000; C -2.424 0.048 1.897; C -1.501 1.042 1.213; C -2.281 1.851 0.188; C -0.855 1.969 2.226; H -1.896 -0.575 2.618; H -2.905 -0.611 1.173; H -3.208 0.592 2.438; H -2.724 1.214 -0.581; H -1.651 2.595 -0.303; H -3.100 2.378 0.691; H -0.170 2.671 1.749; H -0.308 1.421 2.993; H -1.636 2.548 2.734; C 0.814 -1.447 2.610; C 1.478 -0.756 1.434; C 2.391 0.364 1.905; C 2.274 -1.764 0.617; H 0.136 -2.236 2.283; H 1.586 -1.902 3.243; H 0.255 -0.749 3.234; H 3.165 -0.051 2.562; H 2.885 0.853 1.065; H 1.852 1.125 2.468; H 1.651 -2.596 0.286; H 2.730 -1.303 -0.262; H 3.084 -2.169 1.234"}}, {"species": "HF", "name": "hydrogen fluoride", "formula": "HF", "smiles": "F", "spin": "singlet"}, {"species": "Te(tBu)F", "name": "(tert-butyl)fluorotellurium", "formula": "C4H9FTe", "spin": "singlet", "starts_relaxed": {"by the learned potential": 24, "by DFT, until clearly higher": 1}, "in_PBE0-D3(BJ)": {"bonds_to_the_centre": [{"ligand": "tBu", "count": 1, "distances_Å": {"Te–C": 2.166}, "bond_order": 0.9, "relaxed_force_constant_N_per_m": 178, "ligand's_intrinsic_charge_e": -0.07}, {"ligand": "F", "count": 1, "distances_Å": {"Te–F": 1.921}, "bond_order": 0.65, "relaxed_force_constant_N_per_m": 356, "ligand's_intrinsic_charge_e": -0.57}], "angles_degrees": {"C–Te–F": [94]}, "centre's_charge_e": {"intrinsic": 0.64, "Bader": 0.8}, "dipole_moment_D": 2.85, "highest_filled_level_eV": -6.05, "orbital_gap_eV": 4.08, "zero_point_energy_kJ_per_mol": 322.7, "entropy_at_298_K_J_per_mol_K": 381, "strongest_harmonic_infrared_bands_[cm⁻¹,km/mol]": [[605, 71], [1184, 61], [1394, 30], [3028, 90], [3110, 38]], "atoms_Å": "Te 0.000 0.000 0.000; C -0.559 -0.701 -2.887; C -1.202 0.137 -1.796; C -2.558 -0.420 -1.394; C -1.301 1.593 -2.215; H -0.509 -1.754 -2.609; H -1.150 -0.615 -3.806; H 0.453 -0.357 -3.109; H -3.022 0.167 -0.596; H -3.231 -0.385 -2.257; H -2.494 -1.463 -1.073; H -1.888 1.665 -3.138; H -0.316 2.018 -2.413; H -1.790 2.199 -1.451; F 1.563 0.750 -0.827"}}, {"species": "isobutane", "name": "isobutane", "formula": "C4H10", "smiles": "CC(C)C", "spin": "singlet"}], "run_times": ["search over shapes, conformers and spins, with the learned potential OrbMol-v2, 4 runs (2 to 27 atoms): 10 to 121 s each on 4 vCPUs (AMD EPYC).", "PBE0-D3(BJ) relaxations and vibrations, in the DFT code (27 atoms): 201 s on 16 vCPUs (AMD EPYC).", "single points in four functionals, with PBE0's charges and bond orders, in the DFT code, 2 runs (27 to 29 atoms): 140 to 333 s each on 16 vCPUs (AMD EPYC).", "PBE0-D3(BJ) relaxations and vibrations, in the DFT code, 2 runs (2 to 14 atoms): 4 to 44 s each on 4 vCPUs (AMD EPYC).", "single points in four functionals, with PBE0's charges and bond orders, in the DFT code, 2 runs (2 to 14 atoms): 9 to 52 s each on 4 vCPUs (AMD EPYC).", "PBE0-D3(BJ) relaxations and vibrations, in the DFT code (15 atoms): 125 s on 8 vCPUs (AMD EPYC).", "single points in four functionals, with PBE0's charges and bond orders, in the DFT code (15 atoms): 153 s on 8 vCPUs (AMD EPYC).", "PBE0 single points without and with spin–orbit coupling, in the DFT code, 2 runs (27 to 29 atoms): 26 to 42 s each on 8 vCPUs (AMD EPYC).", "CCSD(T) in a triple-zeta basis, and MP2 in a quadruple-zeta one, in the DFT code, 2 runs (27 to 29 atoms): 28 to 39 s each on one H200.", "PBE0 single points without and with spin–orbit coupling, in the DFT code, 3 runs (2 to 15 atoms): 3 to 21 s each on 4 vCPUs (AMD EPYC).", "CCSD(T) in a triple-zeta basis, and MP2 in a quadruple-zeta one, in the DFT code (2 atoms): 3 s on 4 vCPUs (AMD EPYC).", "CCSD(T) in a triple-zeta basis, and MP2 in a quadruple-zeta one, in the DFT code, 2 runs (14 to 15 atoms): 26 to 130 s each on 16 vCPUs (AMD EPYC).", "search for the saddle point, with the learned potential OrbMol-v2 (29 atoms): 526 s on 4 vCPUs (AMD EPYC).", "PBE0-D3(BJ) saddle search and vibrations, in the DFT code (29 atoms): 190 s on 16 vCPUs (AMD EPYC)."]}